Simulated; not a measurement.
{"series": "A metal's adatom takes a ligand from the terrace and desorbs (the metal and its face: W on W(110); the element that it takes: F; the atoms of that element that it already has: 0; its other ligands, which are O atoms: 1)", "what_changes": "the atoms of that element on the cell's terrace", "about": "These values are gathered from the members' own records, and the series may have further members that aren't given here. A pair of members is compared in the methods that have both. The methods disagree on it if two put it in opposite orders, each by more than any stated margin, and it's otherwise too close to tell if one is within that margin. Signs are counted likewise. A percentage is null where the mean size is within the margin. Agreement between methods doesn't show that they're right.", "quantities": [{"quantity": "the barrier to the ligand's uptake, from the lowest earlier minimum, in eV", "methods_and_checks": ["Plane-wave PAW DFT on slabs in the DFT code, with no zero-point terms. A learned potential proposed the structures, r²SCAN+rVV10 converged them, and any other method is a single point on those. This sort of step hasn't been checked against measurements. In a related check of 14 measured bonds of H, O, Cl and I atoms to metals, r²SCAN+rVV10 overbound by a mean 12% (28% in the four with a halogen), where RPBE erred by 5%. RPBE has no dispersion term, so can put a state that dispersion binds, as it does a large adsorbed molecule, far too high. The methods' agreement is therefore also counted without it. Each member's path starts from just one arrangement. So a difference of several tenths of an eV, or as much as a barrier itself, may only reflect the side from which the ligand comes, or a missed path."], "members": [{"member": "1", "note": "Its own record lists a doubt. The barrier's saddle is that of the approach across the terrace, with the new bond's atoms still 3.1 Å apart. The barrier counts from before a move of 5.3 Å to the path's start, whose own saddle wasn't located. ", "r²SCAN+rVV10": 0.3, "rev-vdW-DF2": 0.22, "RPBE": 0.14}, {"member": "4", "note": "Its own record lists a doubt. The barrier's saddle is that of the approach across the terrace, with the new bond's atoms still 3.1 Å apart. The barrier counts from before a move of 1.5 Å to the path's start, whose own saddle wasn't located. Its path ends 0.22 eV above the lowest adsorbed product found. ", "r²SCAN+rVV10": 0.46, "rev-vdW-DF2": 0.38, "RPBE": 0.27}], "agreement": {"margin": 0.03, "all methods but RPBE": {"on_each_member's_sign": {"agree": 2, "disagree": 0}, "on_each_pair's_order": {"agree": 1, "disagree": 0}}, "all methods": {"on_each_member's_sign": {"agree": 2, "disagree": 0}, "on_each_pair's_order": {"agree": 1, "disagree": 0}}, "rev-vdW-DF2 against r²SCAN+rVV10": {"on_each_member's_sign": {"agree": 2, "disagree": 0}, "on_each_pair's_order": {"agree": 1, "disagree": 0}, "mean_difference": -0.08, "mean_absolute_difference_as_percent_of_the_mean_size": 21.1, "mean_absolute_difference_in_changes_between_members_as_percent_of_their_mean_size": 0.0}, "RPBE against r²SCAN+rVV10": {"on_each_member's_sign": {"agree": 2, "disagree": 0}, "on_each_pair's_order": {"agree": 1, "disagree": 0}, "mean_difference": -0.175, "mean_absolute_difference_as_percent_of_the_mean_size": 46.1, "mean_absolute_difference_in_changes_between_members_as_percent_of_their_mean_size": 18.8}}}, {"quantity": "the reaction energy of the ligand's uptake, to the lowest adsorbed product found, in eV", "methods_and_checks": ["Plane-wave PAW DFT on slabs in the DFT code, with no zero-point terms. A learned potential proposed the structures, r²SCAN+rVV10 converged them, and any other method is a single point on those. This sort of step hasn't been checked against measurements. In a related check of 14 measured bonds of H, O, Cl and I atoms to metals, r²SCAN+rVV10 overbound by a mean 12% (28% in the four with a halogen), where RPBE erred by 5%. RPBE has no dispersion term, so can put a state that dispersion binds, as it does a large adsorbed molecule, far too high. The methods' agreement is therefore also counted without it."], "members": [{"member": "1", "note": "Its own record lists a doubt.", "r²SCAN+rVV10": -1.03, "rev-vdW-DF2": -1.03, "RPBE": -1.27}, {"member": "4", "note": "Its own record lists a doubt.", "r²SCAN+rVV10": -1.03, "rev-vdW-DF2": -0.96, "RPBE": -1.23}], "agreement": {"margin": 0.03, "all methods but RPBE": {"on_each_member's_sign": {"agree": 2, "disagree": 0}, "on_each_pair's_order": {"agree": 0, "disagree": 0, "too_close_to_tell": 1}}, "all methods": {"on_each_member's_sign": {"agree": 2, "disagree": 0}, "on_each_pair's_order": {"agree": 0, "disagree": 0, "too_close_to_tell": 1}}, "rev-vdW-DF2 against r²SCAN+rVV10": {"on_each_member's_sign": {"agree": 2, "disagree": 0}, "on_each_pair's_order": {"agree": 0, "disagree": 0, "too_close_to_tell": 1}, "mean_difference": 0.035, "mean_absolute_difference_as_percent_of_the_mean_size": 3.4, "mean_absolute_difference_in_changes_between_members_as_percent_of_their_mean_size": null}, "RPBE against r²SCAN+rVV10": {"on_each_member's_sign": {"agree": 2, "disagree": 0}, "on_each_pair's_order": {"agree": 0, "disagree": 0, "too_close_to_tell": 1}, "mean_difference": -0.22, "mean_absolute_difference_as_percent_of_the_mean_size": 21.4, "mean_absolute_difference_in_changes_between_members_as_percent_of_their_mean_size": null}}}, {"quantity": "the desorption energy of the lowest adsorbed product found, in eV", "methods_and_checks": ["Plane-wave PAW DFT on slabs in the DFT code, with no zero-point terms. A learned potential proposed the structures, r²SCAN+rVV10 converged them, and any other method is a single point on those. This sort of step hasn't been checked against measurements. In a related check of 14 measured bonds of H, O, Cl and I atoms to metals, r²SCAN+rVV10 overbound by a mean 12% (28% in the four with a halogen), where RPBE erred by 5%. RPBE has no dispersion term, so can put a state that dispersion binds, as it does a large adsorbed molecule, far too high. The methods' agreement is therefore also counted without it."], "members": [{"member": "1", "note": "Its own record lists a doubt.", "r²SCAN+rVV10": 6.48, "rev-vdW-DF2": 6.35, "RPBE": 5.3}, {"member": "4", "note": "Its own record lists a doubt.", "r²SCAN+rVV10": 6.68, "rev-vdW-DF2": 6.46, "RPBE": 5.37}], "agreement": {"margin": 0.03, "all methods but RPBE": {"on_each_member's_sign": {"agree": 2, "disagree": 0}, "on_each_pair's_order": {"agree": 1, "disagree": 0}}, "all methods": {"on_each_member's_sign": {"agree": 2, "disagree": 0}, "on_each_pair's_order": {"agree": 1, "disagree": 0}}, "rev-vdW-DF2 against r²SCAN+rVV10": {"on_each_member's_sign": {"agree": 2, "disagree": 0}, "on_each_pair's_order": {"agree": 1, "disagree": 0}, "mean_difference": -0.175, "mean_absolute_difference_as_percent_of_the_mean_size": 2.7, "mean_absolute_difference_in_changes_between_members_as_percent_of_their_mean_size": 45.0}, "RPBE against r²SCAN+rVV10": {"on_each_member's_sign": {"agree": 2, "disagree": 0}, "on_each_pair's_order": {"agree": 1, "disagree": 0}, "mean_difference": -1.25, "mean_absolute_difference_as_percent_of_the_mean_size": 18.9, "mean_absolute_difference_in_changes_between_members_as_percent_of_their_mean_size": 65.0}}}, {"quantity": "the reaction energy, to the product in the gas, in eV", "methods_and_checks": ["Plane-wave PAW DFT on slabs in the DFT code, with no zero-point terms. A learned potential proposed the structures, r²SCAN+rVV10 converged them, and any other method is a single point on those. This sort of step hasn't been checked against measurements. In a related check of 14 measured bonds of H, O, Cl and I atoms to metals, r²SCAN+rVV10 overbound by a mean 12% (28% in the four with a halogen), where RPBE erred by 5%. RPBE has no dispersion term, so can put a state that dispersion binds, as it does a large adsorbed molecule, far too high. The methods' agreement is therefore also counted without it."], "members": [{"member": "1", "note": "Its own record lists a doubt.", "r²SCAN+rVV10": 5.45, "rev-vdW-DF2": 5.33, "RPBE": 4.03}, {"member": "4", "note": "Its own record lists a doubt.", "r²SCAN+rVV10": 5.64, "rev-vdW-DF2": 5.5, "RPBE": 4.14}], "agreement": {"margin": 0.03, "all methods but RPBE": {"on_each_member's_sign": {"agree": 2, "disagree": 0}, "on_each_pair's_order": {"agree": 1, "disagree": 0}}, "all methods": {"on_each_member's_sign": {"agree": 2, "disagree": 0}, "on_each_pair's_order": {"agree": 1, "disagree": 0}}, "rev-vdW-DF2 against r²SCAN+rVV10": {"on_each_member's_sign": {"agree": 2, "disagree": 0}, "on_each_pair's_order": {"agree": 1, "disagree": 0}, "mean_difference": -0.13, "mean_absolute_difference_as_percent_of_the_mean_size": 2.3, "mean_absolute_difference_in_changes_between_members_as_percent_of_their_mean_size": 10.5}, "RPBE against r²SCAN+rVV10": {"on_each_member's_sign": {"agree": 2, "disagree": 0}, "on_each_pair's_order": {"agree": 1, "disagree": 0}, "mean_difference": -1.46, "mean_absolute_difference_as_percent_of_the_mean_size": 26.3, "mean_absolute_difference_in_changes_between_members_as_percent_of_their_mean_size": 42.1}}}]}